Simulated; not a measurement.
{"formula": "YAgSe2", "space_group": "R-3m", "property": "electric field gradients and quadrupole couplings", "method": {"name": "r²SCAN+rVV10", "program": "dft", "known_error": "In our tests on 74 crystals, 83 quadrupole couplings of various elements lay typically 10% from the measured ones, and within 25% four times in five, though small ones can be far off."}, "notes": ["The gradients are for atoms at rest. Vzz is the tensor's principal value of largest size.", "The remaining notes are on the crystal's structure and ground state.", "r²SCAN+rVV10 puts Cu's and Ag's filled d levels too high, so such a compound's gap is typically 0.6 to 1.1 eV too narrow, and can close."], "caution": "The crystal's structure or ground state is in some doubt; see the notes after the results.", "values": {"sites": {"Ag": {"Vzz_1e21_V_per_m2": -19.0, "asymmetry": 0.0, "Vzz_axis": "along c (towards a neighbouring Se)"}, "Y": {"Vzz_1e21_V_per_m2": 0.89, "asymmetry": 0.0}, "Se": {"Vzz_1e21_V_per_m2": 11.7, "asymmetry": 0.0}}}, "structure": {"cell": {"a": 4.178, "c": 23.793}, "sites": [["Ag", "3a", 0, 0, 0], ["Y", "3b", 0, 0, 0.5], ["Se", "6c", 0, 0, 0.103]], "relaxed_in": "r²SCAN+rVV10", "starting_structure": "a calculated one from the Alexandria database"}, "ground_state": {"method": "r²SCAN+rVV10", "program": "dft", "energy_above_hull_meV_per_atom": 122, "magnetic_order": "none"}, "notes_on_the_results": {"notes": ["By Löwdin's projections, Ag's d orbitals hold 9.87 electrons, and dxy + dx²−y² − (dxz + dyz)/2 − dz² is +0.11, with z along the axis of Vzz. These counts move charge from anions to cations, so they compare only between sites with like neighbours, and to about 0.03 electron. A positive imbalance makes Vzz more positive, but uneven p orbitals, which aren't counted, often outweigh it.", "The remaining notes are on the crystal's structure and ground state.", "The crystal lies 122 meV per atom above another structure of this formula, one built by analogy with a form of YAgTe₂, in space group P-42_1m.", "Another structure of this formula, one from the Materials Project in space group P2_12_12_1, lies 109 meV per atom below the crystal."]}, "run_times": {"this_property": ["r²SCAN+rVV10 single point with electric field gradients (4 atoms, 392 k-points): 17 s on 4 vCPUs (Intel Xeon).", "r²SCAN+rVV10 single point (4 atoms, 392 k-points): 14 s on 4 vCPUs (Intel Xeon).", "Together these used 2.1 vCPU-minutes."]}}